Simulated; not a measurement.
{"formula": "MgCrSi2O6", "space_group": "C2/c", "property": "refractive index and optical absorption", "method": {"name": "r²SCAN+U by independent particles, moved to HSE06's gap, without excitons, local fields, phonons or spin–orbit coupling", "program": "dft", "known_error": "We have no test on magnets, and in our tests on 54 other crystals with direct gaps over 1.2 eV, it missed the refractive index measured below the gap by 3% on average."}, "notes": ["In a magnet one shift for all transitions is crude, and those within an ion's own shell, which colour many such crystals, are missing.", "The onsets share the error of HSE06's gap. In our tests on 44 magnetic insulators of 3d metals, HSE06 missed the measured gap, mostly an edge of absorption, by 0.7 eV on average, and was usually too wide.", "Coordinates of k are in the reciprocal axes of the conventional cell.", "The remaining notes are on the crystal's structure and ground state.", "In our tests on oxides, the gap in r²SCAN with a U missed measured ones by 0.5 eV on average, and was about as often too wide as too narrow.", "r²SCAN+U can choose the wrong magnetic order, or give one to a crystal that really has none."], "caution": "The crystal's structure or ground state is in some doubt; see the notes after the results.", "values": {"refractive_index_at_long_wavelengths": 1.67, "electronic_permittivity": 2.79, "refractive_index_at_589_nm": 1.69, "refractive_index_at_589_nm_by_polarisation": {"at 25° from a": 1.67, "along b": 1.67, "at 46° from c": 1.72}, "birefringence_at_long_wavelengths": 0.048, "birefringence_at_589_nm": 0.051, "abbe_number": 64, "onset_of_direct_absorption_at_1_per_μm_eV": 3.85, "onset_above_band_gap_eV": 0.23, "onset_of_direct_absorption_at_10_per_μm_eV": 7.09, "direct_absorption_at_589_nm_per_μm": 0, "efficiency_of_an_ideal_solar_cell_0.5_μm_thick_by_direct_absorption_percent": 0.2}, "structure": {"cell": {"a": 9.803, "b": 8.918, "c": 5.321, "beta": 110.48}, "sites": [["Mg", "4e", 0, 0.0953, 0.25], ["Cr", "4e", 0, 0.7335, 0.25], ["Si", "8f", 0.2041, 0.4109, 0.2281], ["O", "8f", 0.1201, 0.0866, 0.6525], ["O", "8f", 0.125, 0.2513, 0.1462], ["O", "8f", 0.144, 0.5043, 0.9426]], "relaxed_in": "r²SCAN+U (U = 1 eV on Cr)", "starting_structure": "a calculated one from the Alexandria database"}, "ground_state": {"method": "r²SCAN+U", "program": "dft", "energy_above_hull_meV_per_atom": 43, "magnetic_order": "antiferromagnetic"}, "notes_on_the_results": {"notes": ["Every transition is moved up by 1.63 eV, which makes the least direct gap 3.68 eV, as in HSE06. The band gap in HSE06 is 3.62 eV, and without phonons nothing is absorbed between the two.", "The transition across r²SCAN+U's least direct gap, at the zone-boundary point k = (0, 0, 0.5), is forbidden or nearly so: its Kane energy 2|p|²/m is under 0.01 eV. No transition at that point up to 3.0 eV higher has a mean Kane energy of 1 eV.", "Some polarisation reaches 1 per μm at 3.79 eV, and each has done so by 3.91 eV. But they don't all reach it at once until 6.40 eV.", "Up to 11 eV, the mean ε₂, smoothed by 0.1 eV, has peaks of 0.91 at 7.4 eV and 2.6 at 9.6 eV.", "The remaining notes are on the crystal's structure and ground state.", "Another structure of this formula, one from the Materials Project in space group Pbca, lies 5 meV per atom below the crystal.", "The lowest calculated mixture of competing phases rests on the fitted energy of Cr, with which that metal's compounds are usually off by 0.1 eV for each of its atoms, and seldom by over 0.3. Alloys and other metal-rich compounds of Cr are left out in r²SCAN+U, and one of them might lower the mixture."]}, "run_times": {"this_property": ["HSE06 single point with band energies (20 atoms, 36 k-points, bands at 4 k-points, spin-polarised): 47 s on 16 vCPUs (AMD EPYC).", "r²SCAN+U single point with independent-particle optics (20 atoms, 175 k-points, 130 bands, k·p interpolation between the k-points, spin-polarised): 83 s on 16 vCPUs (AMD EPYC).", "r²SCAN+U single point with independent-particle optics (20 atoms, 175 k-points, 1 k-point for the optics, 38 empty bands, spin-polarised): 52 s on 16 vCPUs (AMD EPYC).", "Together these used 49 vCPU-minutes."]}}